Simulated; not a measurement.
{"formula": "Ti4RhZn", "space_group": "P4/mmm", "property": "orbital make-up of the electronic states", "method": {"name": "r²SCAN, with Löwdin's projections of the states", "program": "our DFT code", "known_error": "In our tests on 61 crystals, our DFT code and VASP agreed within 0.05 eV on a centre and 1 point on a share nine times in ten, but another choice of orbitals often changes a share by 10 to 60% of itself, and typically moves a centre by 0.1 eV, or by 0.3 for an early metal's d and 0.7 for a metal's p."}, "notes": ["Our DFT code projects the states on free atoms' orbitals, made orthogonal by Löwdin's method, and our own script averages over energy, so counts and shares are approximate.", "A shell's centre is the mean energy of the middle 80% of its filled states, over all its element's atoms, and its marks are the means around their 10% and 90% points. Its count includes its share of the bonds, so a formally empty shell has one too.", "In our tests against measurement (in arXiv:1505.05245 and arXiv:2007.11150), r²SCAN put the d states of Zn and Cd 1.6 to 3.2 eV too high.", "Energies are from the Fermi level, and states are counted down to −12 eV, or −17 for Ti 3d and Zn 3d. A shell may have gaps between its marks, so its centre is a mean and needn't be a level. Weight in a distant band can pull a mark far out, and the centre too.", "Densities of states are of both spins, and are converged to about 5%, except beside narrow peaks and in dips. Those at the Fermi level are averaged over about 0.1 eV, so beside a steep edge they take in its tail.", "The rest of the states lies in shells that aren't named, such as most elements' outer s, or in no orbital, as between the atoms. Most metals' empty p shells aren't projected on, so their neighbours' counts and shares take in part of that weight."], "values": {"filled_shells": {"Ti 3d": {"electrons_per_atom": 3.0, "centre_eV": -1.48, "lower_mark_eV": -3.9, "upper_mark_eV": -0.5}, "Rh 4d": {"electrons_per_atom": 8.3, "centre_eV": -3.46, "lower_mark_eV": -4.6, "upper_mark_eV": -1.9}, "Zn 3d": {"electrons_per_atom": 9.9, "centre_eV": -7.25, "lower_mark_eV": -7.5, "upper_mark_eV": -7.1}}, "states_at_the_fermi_level_per_eV_per_atom": 0.63, "mean_states_per_eV_per_atom_in_ranges_from_the_fermi_level": {"−1.5 to 0 eV": 1.04, "−0.3 to 0 eV": 0.58, "0 to 0.3 eV": 0.62, "0 to 1.5 eV": 1.27}, "shares_at_the_fermi_level_percent": {"Ti 3d": 68, "Rh 4d": 9, "the rest": 23}, "states_at_the_fermi_level_per_eV_per_atom_of_its_element": {"Ti 3d": 0.64, "Rh 4d": 0.33, "Zn 3d": 0.015}}, "structure": {"cell": {"a": 3.05, "c": 10.096}, "sites": [["Ti", "2g", 0, 0, 0.3324], ["Ti", "2h", 0.5, 0.5, 0.1572], ["Rh", "1a", 0, 0, 0], ["Zn", "1d", 0.5, 0.5, 0.5]], "relaxed_in": "r²SCAN", "starting_structure": "a calculated one from the Open Quantum Materials Database"}, "ground_state": {"method": "r²SCAN", "program": "our DFT code", "energy_above_hull_meV_per_atom": 0, "magnetic_order": "none"}, "notes_on_the_results": {"notes": ["Within 1.5 eV of the Fermi level the density of states, per eV and atom and averaged over about 0.1 eV, is highest (2.57) at +1.20 eV. Within 1.5 eV of the Fermi level it is lowest (0.56) at −0.25 eV."]}, "run_times": {"this_property": ["Our DFT code, r²SCAN single point with density of states (6 atoms, 576 k-points, 3,087-point k-mesh for the density of states): 32 s on 4 vCPUs (AMD EPYC)."]}}